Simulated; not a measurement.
{"formula": "MgAlO(AsO4)", "space_group": "C2/c", "property": "relaxed structure and formation energy", "method": {"name": "r²SCAN", "program": "dft", "known_error": "On oxides and halides in our tests, it missed measured formation enthalpies by 0.07 eV per atom and volumes by 1% on average. Its competing phases and elements may have used any of our builds. Put on one zero, their energies agreed within 0.13 meV per atom in nine of ten, but about one magnetic run in fifty ended in another state."}, "notes": ["A learned potential took the relaxation's first steps, and DFT finished it. No distortion of lower symmetry was looked for, except any that an order of spins or orbitals brings, so the crystal may be unstable against one.", "The hull is built from a list of measured and predicted phases of these elements, in the same method. Most of those were relaxed by a learned potential and then loosely by DFT, which in a few left the potential's cell as it was.", "A label such as O1 counts that element's sites, in the structure's order.", "Our list of phases has no other structure of this formula, so none was compared.", "The gap in r²SCAN is typically 20 to 30% too narrow, by our tests."], "structure": {"cell": {"a": 7.261, "b": 8.125, "c": 6.844, "beta": 117.35}, "sites": [["Mg", "4e", 0, 0.298, 0.25], ["Al", "4a", 0, 0, 0], ["As", "4e", 0, 0.6388, 0.25], ["O", "4e", 0, 0.0611, 0.25], ["O", "8f", 0.0101, 0.2426, 0.5528], ["O", "8f", 0.1939, 0.4988, 0.3536]], "relaxed_in": "r²SCAN", "before_relaxation": {"source": "a calculated one from the Alexandria database", "space_group": "C2/c", "cell": {"a": 7.373, "b": 8.236, "c": 6.916, "beta": 117.27}, "sites": [["Mg", "4e", 0, 0.2981, 0.25], ["Al", "4a", 0, 0, 0], ["As", "4e", 0, 0.6391, 0.25], ["O", "4e", 0, 0.0612, 0.25], ["O", "8f", 0.0099, 0.2412, 0.5512], ["O", "8f", 0.1939, 0.4976, 0.3534]]}}, "values": {"formation_energy_eV_per_atom": -2.388, "energy_above_hull_meV_per_atom": 54, "cohesive_energy_eV_per_atom": 5.19, "band_gap_eV": 3.3, "gap_is_direct": false, "least_direct_gap_eV": 3.5, "density_g_per_cm3": 3.82, "volume_Å3_per_atom": 11.21, "magnetic_order": "none", "dimensions_of_bonding": 3, "is_polar": false, "nearest_neighbours_Å": {"As–O": 1.69, "Al–O": 1.78, "Mg–O": 1.92}, "neighbours": {"Mg": "5 O (1 at 1.92, 2 at 2.06 and 2 at 2.09 Å)", "Al": "6 O (2 at 1.78, 2 at 1.97 and 2 at 2.00 Å) [AlO₆ octahedron, uneven bonds, angles 83 to 97°]", "As": "4 O at 1.69 Å [AsO₄ tetrahedron, angles 95 to 113°]", "O1": "2 Al at 1.78 Å and 1 Mg at 1.92 Å", "O2": "1 As at 1.69 Å, 1 Al at 2.00 Å and 1 Mg at 2.09 Å", "O3": "1 As at 1.69 Å, 1 Al at 1.97 Å and 1 Mg at 2.06 Å"}, "shortest_distances_of_other_pairs_Å": {"Mg–Al": 2.96, "Al–Al": 3.42, "Mg–Mg": 3.75}, "lowest_mixture_of_other_formulas": [{"formula": "Mg3(AsO4)2", "space_group": "I-4", "share_of_atoms": 0.542, "formation_energy_eV_per_atom": -2.233, "structure_is_from": "the Materials Project"}, {"formula": "AlAsO4", "space_group": "P3_121", "share_of_atoms": 0.25, "formation_energy_eV_per_atom": -2.175, "structure_is_from": "the Materials Project"}, {"formula": "Al2O3", "space_group": "R-3c", "share_of_atoms": 0.208, "formation_energy_eV_per_atom": -3.308, "structure_is_from": "the Materials Project"}], "energy_above_that_mixture_meV_per_atom": 54}, "notes_on_the_results": {"notes": ["Through its 5 O, Mg shares edges with 2 Al and 1 As, and corners with 2 Al and 2 As. Through its 6 O, Al shares edges with 2 Mg, and corners with 2 Mg, 2 Al (Al–O–Al 148°) and 4 As. Through its 4 O, As shares an edge with 1 Mg, and corners with 2 Mg and 4 Al.", "The formation energy is relative to hcp Mg, fcc Al, black As (not its usual form) and O₂ molecules.", "No moments survive from a start with parallel spins.", "The band gap is indirect, from a point near k = (0.33, 0, 0.33) to Γ. The least direct gap lies at Γ. Here k is in the reciprocal axes of the conventional cell."]}, "run_times": {"relaxation_and_ground_state": ["The learned potential PET-MAD, first guess at the structure, which DFT may not use (16 atoms): 14 s on 4 vCPUs (AMD EPYC).", "r²SCAN single point (16 atoms, 63 k-points, spin-polarised): 14 s on 4 vCPUs (AMD EPYC).", "r²SCAN single point (16 atoms, 243 k-points): 6 s on 16 vCPUs (AMD EPYC).", "r²SCAN relaxation (16 atoms, 63 k-points, 5 steps): 8 s on 16 vCPUs (AMD EPYC).", "r²SCAN single point with band energies (16 atoms, 63 k-points, bands at 109 k-points): 12 s on 16 vCPUs (AMD EPYC).", "r²SCAN single point with band energies (16 atoms, 63 k-points, bands at 31 k-points): 13 s on 4 vCPUs (AMD EPYC).", "Together these used 9.7 vCPU-minutes."]}}